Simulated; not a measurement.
{"property": "XPS core-level shifts at a defect", "host": "bixbyite In₂O₃", "formula": "In2O3", "space_group": "Ia-3", "defect": "C on a site of O next to F on a site of O", "symbol": "C_O–F_O(+1)", "charge": 1, "series": ["Core-level shifts of F in bixbyite In₂O₃", "Core-level shifts of the host's atoms around a guest on a site of O next to F on a site of O in bixbyite In₂O₃"], "method": "Every value is calculated by DFT, and not measured, in the plane-wave PAW program VASP 6.6.1. The cell has 160 sites, on a lattice from r²SCAN in our DFT code, with one mean-value k-point, a cutoff of 410 eV and the PAW files C, F, In_d and O. The start is the lowest state of this charge in an earlier search of many sites, shapes and spins, in r²SCAN and HSE06. Its relaxation is in the meta-GGA r²SCAN, as a closed shell. That state's bonds, charges and core levels are used to choose at most three atoms, within 5.5 Å of the defect. On that structure, r²SCAN, the screened hybrid HSE06 and the GGA PBEsol give each one's binding energy as the difference of two total energies (ΔSCF), without and with a whole core hole. Its electron leaves the cell, the valence electrons relax, and the atoms and the other core electrons are held. The hole has no spin, and there is no spin–orbit coupling. Such an energy holds a constant of the PAW file, so only its shift is given, from a reference in the same supercell. Our own code aligns each cell with the perfect one by its far atoms' core levels, and takes out the potential of a charged defect's images, as Kumagai and Oba's point charges (Phys. Rev. B 89, 195205) in the crystal's calculated static permittivity. Bader charges are from critic2, with the smooth valence density summed in the whole density's basins, so they can differ from all-electron ones. The warm-ups start from neutral atoms' density, which in a charged cell draws a harmless warning from VASP's mixer (BRMIX).", "definitions": "A positive shift is to a higher binding energy. It's that between two peaks of one sample, with one Fermi level, in the limit of few defects. A defect that moves the Fermi level also moves all the peaks together, which isn't counted. A charged defect's own potential is counted, with no screening by free carriers or by a nearby defect of the other sign. The initial-state part is from the Kohn–Sham core level in the ground state, and the screening part is the rest, which is negative where the electrons screen the hole better than at the reference. The final state is the one that an SCF with a closed shell reached, and there are no satellites, widths or intensities. Few atoms lie beside a dilute defect, so a shift doesn't show that its peak could be seen. A small v is a vacancy.", "lab_check": "This method missed its lab check, whose mark was a mean miss of 25%. On 36 shifts of a host's atom with one or two known bonds changed, r²SCAN's mean miss was 0.63 eV, or 56% of the measured shifts' mean size (59% in HSE06 and 52% in PBEsol). Of the 34 that were measured at 0.3 eV or more, it gave 33 the right sign and 1 almost no shift, but it gave the smaller shift of Si–H in silicon the wrong sign. All are lines of O, C, Si, Ge or As, so no metal's line was checked, and none was measured at a lone defect in a bulk crystal. They are of the same bond at a surface, at an interface or in a film, where its strain, screening and charge differ. Our shift was too large in 13 of the 14 where our defect was charged (mostly O–H), and too small in 15 of the 22 where it was neutral. On 6 shifts between two forms of a guest, mostly in heavily doped or implanted samples, r²SCAN's mean miss was 2.55 eV (89%), with every sign right. Most of that miss is from two shifts in SiO₂ between forms of opposite charge, which it made about 2.5 times too large.", "known_error": "In our tests in r²SCAN, a cell about twice as large moved 35 shifts at 16 charged defects by a mean 0.02 eV (1.5% of their mean size) and at most 0.08, and 12 shifts at 6 neutral ones by a mean 0.04 eV (6%) and at most 0.15, at a deep defect in silicon. A cutoff of 600 eV with harder PAW files for the light elements moved 20 shifts by a mean 0.01 eV (0.7%). Like atoms' core levels in the perfect cells differ by up to 0.04 eV, and mostly by under 0.01, so a shift of under 0.1 eV means little. Searching 61 defects again, with three times the random moves, found a lower state at 7 of their 183 stable charges (4%).", "lines": [{"line": "F 1s", "atom": "F1", "which": "the defect's own F", "neighbours_in_r²SCAN": "4 In at 2.17 to 2.57 Å and 3 O at 2.73 to 2.80 Å", "Bader_charge_in_r²SCAN_e": -0.82, "against": "the line of F_O(+1) in the same crystal", "shift_eV": {"r²SCAN": -0.59, "HSE06": -0.61, "PBEsol": -0.53}, "agreement_between_methods": "The three methods agree on the sign. They span 0.08 eV, or 14% of their mean size.", "parts_in_r²SCAN_eV": {"initial_state": -0.54, "screening": -0.05}, "alignment_and_images_included_in_r²SCAN_eV": -0.01, "reference_sites_in_r²SCAN": [{"neighbours": "4 In at 2.23 to 2.42 Å and 5 O at 2.75 to 2.84 Å", "Bader_charge_e": -0.81}]}, {"line": "C 1s", "atom": "C2", "which": "the defect's own C", "neighbours_in_r²SCAN": "1 O at 1.57 Å and 3 In at 2.11 to 2.21 Å", "Bader_charge_in_r²SCAN_e": -0.7, "against": "the line of C_O(+2) in the same crystal", "no_value": {"r²SCAN": "Its reference gave no value. With the core hole, the electrons didn't pass our tests of convergence."}}, {"line": "In 3d", "atom": "In6", "which": "the In whose bonds the defect changes most, or one of several such, which is on or near a site of its own, 2.2 Å from the nearest part of the defect", "neighbours_in_r²SCAN": "4 O at 2.16 to 2.26 Å, 1 C at 2.20 Å and 1 F at 2.44 Å", "Bader_charge_in_r²SCAN_e": 1.71, "against": "the line of In on the same kind of site in the perfect crystal", "shift_eV": {"r²SCAN": 0.05, "HSE06": 0.05, "PBEsol": 0.06}, "shift_from_the_mean_line_of_all_its_sites_eV": {"r²SCAN": 0.01, "HSE06": 0.0, "PBEsol": 0.03}, "agreement_between_methods": "The three methods agree that it's within 0.1 eV of zero. They span 0.01 eV.", "parts_in_r²SCAN_eV": {"initial_state": 0.33, "screening": -0.28}, "alignment_and_images_included_in_r²SCAN_eV": 0.27, "reference_sites_in_r²SCAN": [{"is_this_atom's": true, "share": 0.25, "neighbours": "6 O at 2.18 Å", "Bader_charge_e": 1.94, "shift_from_the_mean_eV": -0.04}, {"share": 0.75, "neighbours": "6 O at 2.13 to 2.23 Å", "Bader_charge_e": 1.93, "shift_from_the_mean_eV": 0.01}]}], "structure_in_r²SCAN": {"shape": "One F lies 0.32 Å from a 4-fold site of O, with 4 In at 2.17 to 2.57 Å and 3 O at 2.73 to 2.80 Å. One C lies 0.83 Å from a 4-fold site of O, with 1 O at 1.57 Å and 3 In at 2.11 to 2.21 Å. Those two atoms are 3.04 Å apart. Of the host's other atoms, these have drawn apart: In–O from 2.23 to 3.07 Å.", "largest_force_eV_per_Å": 0.02, "nearest_and_most_shifted_atoms": {"columns": "atom, x, y and z (Å from the defect's middle), Bader charge (e), and initial-state shift (eV; C 1s, F 1s, In 3d and O 1s) from its own site in the perfect crystal, or for one of the defect's own atoms from its reference", "rows": ["F1 0.530 -1.375 -0.369 -0.82 -0.54", "C2 -0.530 1.376 0.369 -0.70 -3.78", "O3 -1.703 1.214 1.403 -1.15 +0.97", "In4 -0.964 3.407 0.765 +1.72 +0.21", "In5 1.497 -2.273 -2.094 +1.95 +0.47", "In6 1.350 0.449 1.024 +1.71 +0.33", "In7 -0.847 0.409 -1.597 +1.72 +0.18", "In8 -1.181 -2.004 0.956 +1.95 +0.42", "O9 2.435 -3.329 -0.522 -1.28 +0.27", "O10 0.020 -0.987 -3.091 -1.27 +0.48", "O11 0.083 -0.850 2.345 -1.28 +0.14", "O12 -2.267 -0.855 -0.586 -1.28 +0.16", "O13 0.046 -3.506 1.807 -1.28 +0.12", "In14 1.550 2.953 -1.405 +1.87 +0.59", "O15 2.837 -0.958 1.780 -1.28 +0.25", "In16 -3.585 0.246 0.785 +1.93 +0.33", "O17 -2.232 4.321 2.248 -1.27 +0.70", "In18 -3.646 2.918 3.063 +1.88 +0.60", "O19 -2.599 1.724 4.436 -1.27 +0.60", "O20 -4.814 1.307 2.250 -1.28 +0.53"]}, "references": {"C_O(+2)": "One C lies between the sites, with 2 O at 1.28 to 1.31 Å and 2 In at 2.21 to 2.59 Å. A 4-fold site of O is empty, 2.30 Å from the C. Of the host's other atoms, these have drawn apart: In–O from 2.23 to 3.11 Å and O–In from 2.18 to 2.90 Å.", "F_O(+1)": "One F lies on a 4-fold site of O, with 4 In at 2.23 to 2.42 Å and 5 O at 2.75 to 2.84 Å."}, "primitive_cell_Å": ["5.0785 5.0785 5.0785", "5.0785 -5.0785 -5.0785", "-5.0785 5.0785 -5.0785"], "supercell_matrix": [[-1, 1, 0], [-1, -1, -2], [-1, -2, -1]], "nearest_image_Å": 14.4}, "run_times": ["r²SCAN relaxation in VASP, with core levels and a triplet's single point, 3 runs (160 atoms): 1,466 to 2,293 s each on 16 vCPUs (AMD EPYC).", "r²SCAN relaxation of the perfect cell in VASP, with core levels and Bader charges (160 atoms): 545 s on 16 vCPUs (AMD EPYC).", "r²SCAN single point in VASP, and its Bader charges in critic2, 4 runs (160 atoms): 414 to 965 s each on 16 vCPUs (AMD EPYC).", "r²SCAN single points without a core hole and with each, in VASP, from a semilocal warm-up, 5 runs (160 atoms): 810 to 5,791 s each on 16 vCPUs (AMD EPYC, Intel Xeon).", "HSE06 single point without a core hole, in VASP, from a semilocal warm-up, 3 runs (160 atoms): 1,614 to 2,685 s each on 16 vCPUs (AMD EPYC, Intel Xeon).", "HSE06 single point with a core hole, in VASP, from a semilocal warm-up, 6 runs (160 atoms): 1,408 to 2,764 s each on 16 vCPUs (AMD EPYC, Intel Xeon).", "PBEsol single points without a core hole and with each, in VASP, from a semilocal warm-up, 4 runs (160 atoms): 446 to 1,695 s each on 16 vCPUs (AMD EPYC).", "PBEsol single point without a core hole, in VASP, from a semilocal warm-up (160 atoms): 215 s on 16 vCPUs (AMD EPYC).", "r²SCAN single points without a core hole and with each, in VASP, from a semilocal warm-up (160 atoms): 2,080 s on 32 vCPUs (Intel Xeon)."]}